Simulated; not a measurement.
{"formula": "Ti2PdN", "space_group": "P6_3/mmc", "property": "relaxed structure and formation energy", "method": {"name": "r²SCAN", "program": "dft", "known_error": "On compounds other than oxides and halides in our tests, it missed measured formation enthalpies by 0.06 eV per atom and volumes by 1.6% on average. Its competing phases and elements may have used any of our builds. Put on one zero, their energies agreed within 0.13 meV per atom in nine of ten, but about one magnetic run in fifty ended in another state."}, "notes": ["A learned potential took the relaxation's first steps, and DFT finished it. No distortion of lower symmetry was looked for, except any that an order of spins or orbitals brings, so the crystal may be unstable against one.", "The hull is built from a list of measured and predicted phases of these elements, in the same method. Most of those were relaxed by a learned potential and then loosely by DFT, which in a few left the potential's cell as it was.", "In our tests the cohesive energies of 22 transition metals missed by 0.4 eV per atom on average, and a compound carries its elements' errors in proportion.", "The states at the Fermi level are averaged over about 0.1 eV."], "values": {"formation_energy_eV_per_atom": -1.242, "energy_above_hull_meV_per_atom": 53, "cohesive_energy_eV_per_atom": 5.81, "band_gap_eV": 0.0, "states_at_fermi_level_per_eV_per_atom": 0.78, "unenhanced_sommerfeld_coefficient_mJ_per_K2_per_mol_of_atoms": 1.84, "density_g_per_cm3": 7.09, "volume_Å3_per_atom": 12.67, "magnetic_order": "none", "dimensions_of_bonding": 3, "is_polar": false, "nearest_neighbours_Å": {"Ti–N": 2.08, "Ti–Pd": 2.75}, "neighbours": {"Ti": "3 N at 2.08 Å, 3 Pd at 2.75 Å and 9 Ti (3 at 2.91 and 6 at 2.96 Å)", "Pd": "6 Ti at 2.75 Å and 6 Pd at 2.96 Å [anticuboctahedron]", "N": "6 Ti at 2.08 Å [NTi₆ octahedron]"}, "lowest_mixture_of_other_formulas": [{"formula": "Ti6N5", "space_group": "C2/m", "share_of_atoms": 0.423, "formation_energy_eV_per_atom": -1.854, "structure_is_from": "Alexandria"}, {"formula": "Ti3PdN", "space_group": "Imma", "share_of_atoms": 0.288, "formation_energy_eV_per_atom": -1.123, "structure_is_from": "Alexandria"}, {"formula": "TiPd2", "space_group": "Immm", "share_of_atoms": 0.288, "formation_energy_eV_per_atom": -0.649, "structure_is_from": "the Materials Project"}], "energy_above_that_mixture_meV_per_atom": 53}, "structure": {"cell": {"a": 2.965, "c": 13.308}, "sites": [["Ti", "4f", "1/3", "2/3", 0.5883], ["Pd", "2c", "1/3", "2/3", 0.25], ["N", "2a", 0, 0, 0]], "relaxed_in": "r²SCAN", "before_relaxation": {"source": "a calculated one, made by putting other elements into a structure from the Materials Project or the Crystallography Open Database and relaxing it with the learned potential PET-OMat", "space_group": "P6_3/mmc", "cell": {"a": 2.974, "c": 13.417}, "sites": [["Ti", "4f", "1/3", "2/3", 0.5875], ["Pd", "2c", "1/3", "2/3", 0.25], ["N", "2a", 0, 0, 0]]}}, "notes_on_the_results": {"notes": ["Through its 3 N, Ti shares edges with 3 Ti, and corners with 9 Ti (Ti–N–Ti 91 to 180°). That count leaves out Pd.", "The formation energy is relative to ω-Ti (lower in r²SCAN than its usual form), fcc Pd (ferromagnetic in r²SCAN, unlike the real metal; the moments lower that metal by about 10 meV per Pd atom) and N₂ molecules.", "Another structure of this formula, one from Alexandria in space group Cmcm, lies 31 meV per atom below the crystal. That structure has a formation energy of −1.273 eV per atom and 12.7 Å³ per atom, and is listed with 8 atoms in its primitive cell. On its own mesh of k-points, that structure's gap is zero in r²SCAN.", "No lower state came from starting with parallel or opposed spins."]}, "run_times": {"relaxation_and_ground_state": ["r²SCAN single point, 11 runs: from 6 s (8 atoms, 432 k-points, spin-polarised, light settings) to 37 s (16 atoms, 216 k-points, spin-polarised, light settings) on 4 vCPUs, summing to 3.2 min.", "r²SCAN relaxation, 2 runs (8 atoms): 9 s (441 k-points, 6 steps) and 33 s (1,156 k-points, 4 steps) on 4 vCPUs.", "r²SCAN single point with band energies (8 atoms, 507 k-points, bands at 174 k-points): 12 s on 4 vCPUs (Intel Xeon 6975P-C).", "Together these used 16 vCPU-minutes."]}}